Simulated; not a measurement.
{"formula": "KNa2SnF8", "space_group": "P2/m", "property": "electric field gradients and quadrupole couplings", "method": {"name": "r²SCAN", "program": "dft", "known_error": "In our tests on 74 crystals, none a known magnet or with a U, 83 quadrupole couplings lay typically 10% from the measured ones, but small ones can be far off, and in four salts with nearly degenerate d orbitals Fe's Mössbauer splittings were mostly 1.6 to 3 times too large."}, "notes": ["The gradients are for atoms at rest. Vzz is the tensor's principal value of largest size. A coupling is the size of eQVzz/h, for the isotope's tabulated quadrupole moment Q (Stone, IAEA, INDC(NDS)-0833, 2021). A site's number counts its element's sites in the structure's order.", "Spin–orbit coupling is left out, which can move the gradients at and beside Sn. In our tests it moved some heavy elements' by next to nothing, and Bi's in Bi₂Se₃ by over half.", "The gradients are those of the magnetic state, whose order, uneven filling of the orbitals or slight distortion can give a site a gradient or an asymmetry that the structure's symmetry forbids. Where it makes a site's atoms differ, the largest is given. An NQR line leaves out the hyperfine field of that order, which would split it.", "The remaining notes are on the crystal's structure and ground state.", "Where the moments lie on non-metals, the gap in r²SCAN can be far narrower than a hybrid functional's.", "r²SCAN can choose the wrong magnetic order, or give one to a crystal that really has none."], "caution": "Some of these results are doubtful; see the notes after them.", "structure": {"cell": {"a": 4.98, "b": 7.55, "c": 4.988, "beta": 90.88}, "sites": [["K", "1a", 0, 0, 0], ["Na", "2l", 0.5, 0.2781, 0.5], ["Sn", "1b", 0, 0.5, 0], ["F", "2m", 0.3089, 0, 0.4485], ["F", "2n", 0.2487, 0.5, 0.3125], ["F", "4o", 0.2144, 0.3079, 0.8408]], "relaxed_in": "r²SCAN", "starting_structure": "a calculated one from the Alexandria database"}, "values": {"sites": {"K": {"Vzz_1e21_V_per_m2": -2.05, "asymmetry": 0.49, "isotope": "39K", "quadrupole_coupling_size_MHz": 2.99, "highest_NQR_line_MHz": 1.56}, "Na": {"Vzz_1e21_V_per_m2": 1.05, "asymmetry": 0.14, "Vzz_axis": "at 79° to its shortest bond (to F)", "isotope": "23Na", "quadrupole_coupling_size_MHz": 2.65, "highest_NQR_line_MHz": 1.33}, "Sn": {"Vzz_1e21_V_per_m2": 2.93, "asymmetry": 0.84}, "F1": {"Vzz_1e21_V_per_m2": 25.5, "asymmetry": 0.05}, "F2": {"Vzz_1e21_V_per_m2": 11.0, "asymmetry": 0.19}, "F3": {"Vzz_1e21_V_per_m2": 11.0, "asymmetry": 0.09}}}, "ground_state": {"method": "r²SCAN", "program": "dft", "energy_above_hull_meV_per_atom": 21, "magnetic_order": "antiferromagnetic"}, "notes_on_the_results": {"notes": ["Where the asymmetry is near 1, Vzz's sign and axis say little."]}, "run_times": {"this_property": ["r²SCAN single point with electric field gradients (24 atoms, 112 k-points, spin-polarised): 41 s on 16 vCPUs (Intel Xeon)."]}}